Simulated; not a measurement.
{"formula": "Ca2SnGeTe4", "space_group": "P2/m", "property": "spin–orbit splittings at the band edges", "method": {"name": "r²SCAN with spin–orbit coupling", "program": "dft", "known_error": "In our tests on 11 semiconductors with no atom heavier than tellurium, r²SCAN's split-off energies were typically 5% under the measured ones (in Carrier and Wei, arXiv:cond-mat/0403409), while its gaps are usually too narrow, and its spin splittings have had only one test against measurement (Sakano et al., arXiv:1205.3005)."}, "notes": ["The bands, and so the gap, were made self-consistent with spin–orbit coupling, with no atom moved.", "The crystal has an inversion, which with time reversal keeps every level twofold, so no band's spins are split.", "Coordinates of k are in the reciprocal axes of the conventional cell.", "The remaining notes are on the crystal's structure and ground state.", "The gap in r²SCAN+rVV10 is typically 20 to 30% too narrow, by our tests.", "With spin–orbit coupling a gap in r²SCAN+rVV10 is usually too narrow, so it needn't be nearer the real one than the gap without."], "values": {"r²SCAN_gap_without_the_coupling_eV": 1.33, "r²SCAN_gap_with_the_coupling_eV": 1.18, "valence_top_at": "zone-boundary point k = (0, 0, 0.5)", "conduction_bottom_at": "zone-boundary point k = (0, 0, 0.5)", "valence_spin_splitting_meV": 0, "valence_spin_splitting_coefficient_α_eV_Å": 0, "conduction_spin_splitting_meV": 0, "conduction_spin_splitting_coefficient_α_eV_Å": 0}, "structure": {"cell": {"a": 7.668, "b": 4.421, "c": 7.736, "beta": 109.24}, "sites": [["Ca", "1a", 0, 0, 0], ["Ca", "1e", 0.5, 0.5, 0], ["Sn", "1f", 0, 0.5, 0.5], ["Ge", "1g", 0.5, 0, 0.5], ["Te", "2m", 0.2566, 0, 0.7458], ["Te", "2n", 0.2615, 0.5, 0.2607]], "relaxed_in": "r²SCAN+rVV10", "starting_structure": "a calculated one from the Alexandria database"}, "ground_state": {"method": "r²SCAN+rVV10", "program": "dft", "energy_above_hull_meV_per_atom": 86, "magnetic_order": "none"}, "notes_on_the_results": {"notes": ["Without the coupling, the conduction edge at the zone-boundary point k = (0, 0, 0.5) has three levels within 158 meV. With it, the second pair of levels there lies 189 meV higher than the first, and the third 317 meV higher. The closest fit to one threefold level has a split-off energy of 220 meV. That doesn't count as a value, since the fit misses one of the levels by 28 meV.", "Without the coupling, the valence edge isn't a threefold level that lies clear of the other bands, so it gets no split-off energy."]}, "run_times": {"this_property": ["r²SCAN single point, 2 runs (8 atoms): 8 s (36 k-points) and 15 s (144 k-points) on 4 vCPUs (AMD EPYC).", "r²SCAN single point with band energies, 2 runs (8 atoms, 36 k-points): 14 s (bands at 33 k-points) and 15 s (bands at 109 k-points) on 4 vCPUs (AMD EPYC).", "r²SCAN+SOC single point with band energies (8 atoms, 36 k-points, with a search for the band edges over many further k-points): 13 s on 16 vCPUs (AMD EPYC).", "Together these used 6.9 vCPU-minutes."]}}